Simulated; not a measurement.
{"formula": "DyVO4", "space_group": "I4_1/amd", "property": "the gap and the moments in a hybrid functional", "method": {"name": "a hybrid functional, starting from the crystal as relaxed in r²SCAN", "program": "dft", "settings": {"hybrid": "r2SCAN0"}, "run_in": "r²SCAN0", "as_run": ["The DFT code calculated the crystal as relaxed in r²SCAN, with no atom moved, in r²SCAN0, which has 25% exact exchange at every range, with the rest of exchange and correlation from r²SCAN."], "in_general": "Bands and any moments are made self-consistent in the hybrid from the ground state's magnetic order, with atoms held and without spin–orbit coupling. The less a crystal screens, the more exact exchange it needs. In our tests against 125 nonmagnetic solids' measured gaps, HSE06 was mostly nearer where PBE0 gave under 5 eV, which averaged 0.5 too wide. PBE0 was nearer above. Beyond 6.5 eV both fell short. The DFT code gives the levels and the moments, and our own scripts find the band edges among them.", "caveats": ["The 4f electrons of Dy are held in the core, so these bands lack their levels, some of which may really lie inside a gap.", "Our PAW files hold the 4f electrons of Dy in the core, as those of a trivalent ion, so its 4f moments and levels are left out unless a method treats that shell by name."]}, "notes": ["The DFT code calculated the crystal as relaxed in r²SCAN, with no atom moved, in r²SCAN0, which has 25% exact exchange at every range, with the rest of exchange and correlation from r²SCAN.", "The 4f electrons of Dy are held in the core, so these bands lack their levels, some of which may really lie inside a gap."], "values": {"band_gap_by_r²SCAN0_in_eV": 5.54}, "structure": {"origin_choice": 2, "cell": {"a": 7.121, "c": 6.269}, "sites": [["Dy", "4a", 0, 0.75, 0.125], ["V", "4b", 0, 0.25, 0.375], ["O", "16h", 0, 0.066, 0.2007]], "relaxed_in": "r²SCAN", "starting_structure": "a measured one from the Crystallography Open Database"}, "notes_on_the_results": {"notes": ["Band gap (r²SCAN0): 5.54 eV, direct, at Γ. r²SCAN's own gap is 3.34 eV, and direct."]}, "run_times": {"this_calculation": ["r²SCAN0 single point with band energies (12 atoms, 32 k-points, bands at 1 k-point): 24 s on 16 vCPUs (Intel Xeon)."]}}